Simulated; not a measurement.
{"film": "amorphous Ga₂O₃", "defect": "an oxygen vacancy", "method": "Plane-wave PAW DFT in VASP 6.6.1, with the potentials In_d, Ga_d_GW, Zn, O and H, at 450 eV, in a periodic amorphous cell of about 72 metal atoms, made self-consistent at the one k-point (¼, ¼, ¼). Each run begins with a rough one in PBEsol, which in a charged cell gives a BRMIX warning, as it starts from neutral atoms. Every run is a single point at a structure that r²SCAN relaxed in our DFT code, in a cell that a learned potential had quenched. A defect's structure is a minimum from a search about one site. It needn't be the lowest there, nor its charge the stable one. The cell has one defect for about 100 O, and a uniform background cancels any charge. Its O are matched to the perfect film's by the least movement, which also names any vacant site, and a distance from the defect is from the nearest of that site and its H. r²SCAN and LAK are meta-GGAs, and HSE06 is a screened hybrid. A shift is a core electron's binding energy, as XPS sees it, less its element's mean in the perfect cell. An initial-state shift has no hole, and is that of the depth of r²SCAN's 1s level, for the metals too. A shift with the hole comes from the cost in total energy of taking an electron from one atom's O 1s, In 3d, Ga 2p or Zn 2p shell and out of the cell, while the valence electrons relax, without spin, and the atoms and the other core electrons are held. That cost less the 1s level's depth is set against its mean over eight O, or two atoms of that metal, drawn at random from the perfect cell, and the difference is added to the initial-state shift. A defect's cell is aligned with the perfect one on the levels of the half of the atoms that lie furthest from the defect. The atoms described are any hydroxyl's O, the nearest metal to any H on metal and, where electrons are trapped, the nearby metal or pair of metals whose spheres gain most s electrons in r²SCAN. Beside an H, those must also match the metals that hold the electrons in our DFT code. If that leaves no O or no metal, the most changed one is added, which is that within 4 Å whose 1s level the defect moves most, up or down. In, Ga and Zn count as bonded to O within 2.65, 2.35 and 2.5 Å, and to H within 2.45, 2.2 and 2.25, and H to O within 1.3.", "film's_making": "The film is modelled by 8 cubic, periodic and stoichiometric cells of 180 atoms, with no surface and no hydrogen of their own. A learned potential cooled each from a melt, at 10 K/ps from 1,900 to 700 K, at no pressure. r²SCAN relaxed the cells to zero pressure, though a cube keeps a shear stress of about 1 GPa, and aged them: it put a vacancy (neutral, and +2) or a proton at each O, or a hydride beside each metal atom, relaxed, undid that and relaxed again, and kept any form that was over 0.04 eV lower with no O–O or metal–metal bond. A wider search can still find lower ones. A sputtered or ALD film isn't made so, and its structure may differ.", "known_errors": "An initial-state shift can have the wrong sign beside a defect: in our first 450 or so defects, r²SCAN's hole added 0.4 to 1.0 eV at a hydroxyl, and took 0.3 to 1.0 eV from a metal with trapped electrons, 0.2 ± 0.1 from a hydride's metal and 0.1 ± 0.2 from an O beside a vacancy. Beside a charged defect that was alone, with no free carriers, the shifts would be roughly 0.2 eV higher for each positive charge and lower for each negative one, which can be 100% of them, and that isn't added. The few drawn atoms leave the zero of the shifts with a hole unsure by about 0.04 eV, or 8% of a shift of 0.5 eV. In five defects' cells, a cutoff of 600 eV or four k-points moved r²SCAN's shifts by at most 0.01 eV, or 2% of their mean size. Between gases, such shifts were within about 5% of those of PySCF with all electrons, though each metal had only two or three gases. No larger cell was tried, and no second code has repeated a film.", "lab_check": "Against hydroxyls' measured O 1s shifts in eight crystalline hydroxides and oxyhydroxides, r²SCAN's were 14% (0.16 eV) off on average, mostly too small, which passes our bar of 25%. LAK's and HSE06's were 12% off. In amorphous InGaZnO₄, ZnGa₂O₄ and ZnAl₂O₄, seven separations of O 1s from a metal's line, less the same in that metal's own oxide, were 92% (0.23 eV) off in r²SCAN, which misses that bar, though the sources themselves scatter by 0.1 to 0.3 eV. The shifts of metal–metal bonds in GaSe and InSe had the right sign and were 33% too small, but are too few for a test. No shift at a vacancy or a hydride was checked.", "series": "XPS shifts: oxygen vacancies in amorphous Ga₂O₃", "cell": {"name": "cell 1, site 80, from a later search", "atoms_with_no_defect": "Ga72 O108", "side_Å": 12.95, "film's_density_g/cm³": 5.26}, "charge": "+2", "metals_about_the_vacant_site_in_the_perfect_film": "Ga3", "atoms_within_4_Å_of_the_defect_or_described_below,_by_their_numbers_in_this_cell,_xyz_in_Å": "the vacant site: 0.00 0.00 0.00; Ga 57: 0.10 0.79 1.75; O 164: -1.65 0.60 1.15; Ga 27: -2.04 0.43 -0.69; O 80: 1.82 0.32 1.29; O 92: -0.86 1.59 -1.57; O 111: 0.40 -1.41 2.36; O 129: 0.62 -1.07 -2.50; O 118: -2.11 -1.24 -1.50; Ga 64: 0.24 2.81 -0.61; O 128: 0.65 -2.80 -0.48; O 162: -0.04 2.65 1.24; Ga 18: 2.85 0.77 -0.15; Ga 69: 0.11 -2.92 1.31; O 151: 2.04 2.38 -0.71; Ga 70: 2.01 -2.07 -1.46; O 167: 3.09 -0.60 -1.33; O 145: -1.63 -3.08 0.81; Ga 33: -1.00 -1.92 -2.88; O 102: -0.25 0.83 3.55; Ga 45: 2.31 -0.97 2.68; O 127: -3.82 0.79 -0.30; Ga 0: -2.73 2.09 1.97; Ga 67: -3.11 -2.47 -0.46", "about_this_form": ["The film doesn't go back once this defect is undone, so its changes include a lasting rearrangement."], "atoms": [{"line": "O 1s of atom 164", "is": "the most changed O within 4 Å", "neighbours_(and_how_many_O_each_metal_has)": "Ga at 1.86 Å (5 O), Ga at 1.88 Å (4 O), Ga at 2.01 Å (4 O)", "from_the_defect_Å": 2.1, "in_the_perfect_film": "Ga at 1.87 Å (4 O), Ga at 1.97 Å (5 O), Ga at 1.99 Å (5 O)", "moved_from_there_Å": 0.39, "initial-state_shift_in_r²SCAN_eV": 0.8, "of_which_the_change_from_the_perfect_film_eV": 0.97, "shift_with_the_hole_eV": {"r²SCAN": 0.64, "LAK": 0.69, "HSE06": 0.69}}, {"line": "Ga 2p of atom 57", "is": "the most changed metal within 4 Å", "neighbours": "O at 1.83, 1.85, 1.86, 1.93 and 2.31 Å; nearest metal Ga at 2.94 Å", "from_the_defect_Å": 1.93, "in_the_perfect_film": "O at 1.86, 1.86, 1.95, 1.95 and 1.99 Å; nearest metal Ga at 2.93 Å", "moved_from_there_Å": 0.13, "initial-state_shift_in_r²SCAN_eV": 0.49, "of_which_the_change_from_the_perfect_film_eV": 0.65, "shift_with_the_hole_eV": {"r²SCAN": 0.46, "LAK": 0.5, "HSE06": 0.47}}], "other_atoms_within_4_Å": {"columns": "the atom (and its neighbours), its distance from the defect in Å, its initial-state shift in r²SCAN, and the change in that from the perfect film, in eV", "rows": ["Ga 27 (4 O, was 5 O) 2.20 0.68 0.49", "O 80 (Ga3) 2.25 0.81 0.57", "O 92 (Ga3) 2.39 0.97 0.49", "O 111 (Ga4, was Ga3) 2.78 0.49 0.20", "O 129 (Ga3) 2.79 0.20 -0.09", "O 118 (Ga3) 2.87 0.90 0.35", "Ga 64 (4 O) 2.88 0.79 0.12", "O 128 (Ga3) 2.91 0.26 -0.35", "O 162 (Ga3) 2.92 0.69 0.26", "Ga 18 (4 O) 2.96 0.28 0.12", "Ga 69 (4 O) 3.20 0.17 -0.03", "O 151 (Ga3) 3.22 0.84 0.12", "Ga 70 (5 O, was 4 O) 3.24 -0.24 -0.25", "O 167 (Ga3) 3.42 0.44 0.03", "O 145 (Ga3) 3.57 -0.26 -0.02", "Ga 33 (4 O) 3.60 0.20 0.07", "O 102 (Ga3) 3.66 0.17 0.21", "Ga 45 (5 O) 3.67 0.35 0.14", "O 127 (Ga3) 3.91 0.25 0.34", "Ga 0 (4 O) 3.96 0.59 0.32", "Ga 67 (5 O) 4.00 0.18 0.01"]}, "initial-state_shifts_in_r²SCAN_of_the_cell's_107_O": {"mean_change_from_the_perfect_film_of_the_13_within_4_Å_eV": 0.24, "greatest_eV": {"here": 0.97, "at_the_same_sites_in_the_perfect_film": 0.75}, "number_over_+0.8_eV": {"here": 5, "at_the_same_sites_in_the_perfect_film": 0}}, "rough_addition_to_the_shifts_beside_the_defect_if_it_were_alone,_with_no_background_or_free_carriers,_as_a_point_charge_in_the_film's_calculated_static_permittivity_eV": 0.47, "mean_seconds_for_one_hole_on_16_vCPUs,_with_the_last_two_starting_from_r²SCAN's_orbitals": {"the start in PBEsol": 274, "r²SCAN": 374, "LAK": 424, "HSE06": 2532}, "run_times": ["r²SCAN ground state, with core levels and field gradients, in VASP, 2 runs (179 to 180 atoms): 492 to 836 s each on 16 vCPUs (AMD EPYC).", "single points with a core hole in r²SCAN, then LAK, then HSE06, in VASP, 2 runs (179 atoms): 3,075 to 4,139 s each on 16 vCPUs (AMD EPYC, Intel Xeon).", "LAK ground state, with core levels and field gradients, in VASP (179 atoms): 1,097 s on 16 vCPUs (AMD EPYC).", "HSE06 ground state, with core levels and field gradients, in VASP (179 atoms): 2,614 s on 16 vCPUs (Intel Xeon)."]}